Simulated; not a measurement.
{"formula": "MnC6H2O4N2·2H2O", "space_group": "P-1", "property": "altermagnetism and spin splitting", "method": {"name": "r²SCAN+rVV10", "program": "dft", "known_error": "Its classing of a given order agreed with a second analysis for all 137 antiferromagnets in our tests, so it is as sure as the calculated order and structure."}, "notes": ["In the calculated order, spins are opposed in all of the Mn–Mn pairs at 4.89 Å and in none at 6.43 Å. The real crystal's pattern can be another.", "The remaining notes are on the crystal's structure and ground state.", "Without a U, the gap in r²SCAN+rVV10 of a compound with moments on an open d shell can be several times too narrow.", "r²SCAN+rVV10 can choose the wrong magnetic order, or give one to a crystal that really has none."], "values": {"is_altermagnet": false, "largest_spin_moment_within_a_sphere_μB": 4.2}, "structure": {"cell": {"a": 4.892, "b": 6.432, "c": 7.274, "alpha": 101.4, "beta": 102.89, "gamma": 111.92}, "sites": [["Mn", "1a", 0, 0, 0], ["C", "2i", 0.0946, 0.8747, 0.3823], ["C", "2i", 0.1034, 0.8559, 0.5707], ["C", "2i", 0.216, 0.7414, 0.2531], ["O", "2i", 0.194, 0.7683, 0.0827], ["O", "2i", 0.3339, 0.6225, 0.3245], ["O", "2i", 0.455, 0.2949, 0.1326], ["N", "2i", 0.01, 0.9823, 0.6878], ["H", "2i", 0.193, 0.7423, 0.6275], ["H", "2i", 0.4025, 0.6819, 0.9457], ["H", "2i", 0.4419, 0.4411, 0.1945]], "relaxed_in": "r²SCAN+rVV10", "starting_structure": "a measured one from the Crystallography Open Database"}, "ground_state": {"method": "r²SCAN+rVV10", "program": "dft", "energy_above_hull_meV_per_atom": 161, "magnetic_order": "antiferromagnetic"}, "notes_on_the_results": {"notes": ["It isn't an altermagnet, since a translation takes one spin's atoms to the other's, which makes the two spins' bands the same at every k-point. None of the orders that were searched is one.", "The remaining notes are on the crystal's structure and ground state.", "Its volume ends 7% smaller than in the measured structure from which it began. The calculation leaves out thermal and zero-point expansion."]}}